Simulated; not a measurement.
{"material": "amorphous SiO₂/largely crystalline HfO₂ with an oxide layer of 75% Th and 25% B", "family": "dipole layers between amorphous silica and largely crystalline hafnia", "design": {"dopant": "B", "codopant": "Th", "share": 75}, "added_cations_1e14_per_cm2": {"B": 1.81, "Th": 5.44}, "method": "Learned potentials made this structure. NEP89 quenched the two films, and PET-MAD relaxed them, and then, with every mass set to 25 u, melted the middle of the stack at 5000 K, held it at 3200 K for 4.5 ps, cooled it to 1400 K in 9 ps and then to 100 K, and relaxed it. r²SCAN at 500 eV (PAW, Γ point, dipole correction) then relaxed it for up to 12 steps, towards 0.12 eV/Å. Atoms tagged 0 stayed where the potentials put them, and those tagged 2 moved as one body. The undoped stacks' and crystalline oxides' values were calculated beforehand in the DFT code, with the same PAW files. A threshold shift is the vacuum step of a blank, which is the same stack with a layer of HfO₂, less this stack's.", "check_against_measurements": "This method missed its check: for six elements, differences between mean shifts were 0.32 V off, where 0.25 was allowed and predicting no change gives 0.44. That supports a large change's direction, and not its size. The other quantities are unchecked. No measured shift was compared for B. No measured shift was compared for Th.", "limits": "There is no silicon channel, gate metal or fixed charge, and the layer was put at the interface by hand. The potentials have no explicit long-range electrostatics. PET-MAD's energies favour large dipoles more than r²SCAN's do, so it probably exaggerates differences between layers. The slab's free faces can set its gap. The melt's height is fixed by an assumed volume for each oxide, which the added thickness mostly repeats.", "note": "This is one small glass. Its step scatters from glass to glass by 0.6 to 1.2 V, depending on the layer, so only the mean of many is a prediction. A state's shares are as the DFT code divides it among the atoms, and another division would give other shares.", "zero_of_the_shifts": "The blank only adds HfO₂ to HfO₂, which should shift nothing, yet its vacuum step lies 0.26 ± 0.05 V from that of the stack with no layer, for an unknown cause. So the zero of these shifts is unsure by about that much, and those from the blank were mostly more negative than the measured ones.", "threshold_shift_of_all_cells_V": {"mean": -0.376, "standard_error": 0.064, "cells": 128, "mean_from_the_stack_with_no_layer": -0.111}, "r2SCAN": {"vacuum_step_hafnia_less_silica_eV": -1.5, "slab_gap_eV": 4.399, "highest_filled_state_shares": {"Si": 0.0, "O": 0.95, "Hf": 0.05, "B": 0.0, "Th": 0.0}, "lowest_empty_state_shares": {"Si": 0.01, "O": 0.44, "Hf": 0.37, "B": 0.0, "Th": 0.18}, "threshold_shift_V": -0.332, "largest_force_left_eV_per_angstrom": 0.15, "dopants": {"B": {"effective_coordination_number": 2.98, "oxygen_bond_angstrom": 1.361, "share_of_its_oxygens_on_Si": 0.5, "share_of_its_oxygens_on_Hf": 0.0}, "Th": {"effective_coordination_number": 5.83, "oxygen_bond_angstrom": 2.354, "share_of_its_oxygens_on_Si": 0.39, "share_of_its_oxygens_on_Hf": 0.5}}, "Si_O_Si_bridges": 40, "oxygens_on_one_Si": 16, "O_O_bonds": 0}, "structure_from_the_learned_potentials": {"cell_angstrom": [10.5, 10.5, 30.0], "elements": "Si O O O O Si O Si O O O O O O O O Si O O O O Si Si O Si Si Si Si O O O O O O O O O Si O O O Si Si O O O Si O Si Si Si Si O O Si O O O O O O O Si Si O O Si Si O Si O O Hf O O O Hf O O Hf O Hf Hf Hf O O O Hf Hf Hf O O O O O O O O O O O Hf O Hf Hf O O O Hf Hf O Hf O Hf O O O O O Hf Hf O O O O O Hf O O O O Hf Hf O Hf O O O O O O O Hf Hf B O O O Th Th B O O Th O O O Th O Th O O O O O O Th", "tags": "11111001100110100000000001110111011111111100100110011011011010110000000121211111112121121212121212212222112111111121222221222111221221112222122211111111111111111111111", "positions_angstrom": [[1.428, 9.505, 11.596], [4.034, 3.838, 14.102], [8.704, 0.538, 15.848], [1.499, 7.909, 11.295], [4.191, 0.197, 10.575], [8.188, 0.898, 7.028], [1.486, 5.811, 5.379], [4.002, 0.422, 12.165], [1.469, 5.672, 10.005], [5.612, 6.841, 7.376], [10.018, 4.666, 8.638], [8.988, 1.15, 11.743], [10.015, 6.089, 11.863], [2.063, 1.444, 7.999], [8.725, 9.206, 10.61], [3.98, 1.221, 6.05], [5.26, 0.381, 6.621], [0.76, 6.857, 7.694], [5.217, 0.581, 8.222], [10.128, 4.132, 6.132], [8.543, 2.496, 7.355], [6.962, 6.324, 8.174], [1.515, 7.2, 6.288], [6.756, 0.891, 6.216], [4.861, 9.972, 9.33], [1.087, 6.372, 11.4], [10.324, 1.97, 11.274], [7.958, 4.605, 15.061], [9.312, 0.175, 6.054], [3.881, 2.098, 12.309], [7.949, 4.416, 11.043], [1.665, 4.95, 14.914], [3.102, 7.544, 6.502], [0.017, 9.643, 12.39], [5.173, 0.06, 13.191], [1.198, 7.45, 14.235], [6.244, 9.372, 9.927], [5.761, 8.456, 16.982], [1.496, 10.236, 10.149], [0.005, 1.737, 9.659], [6.339, 5.659, 9.537], [4.972, 3.261, 12.886], [1.259, 4.335, 6.093], [4.125, 8.691, 8.637], [2.05, 5.657, 12.505], [7.865, 5.227, 7.309], [2.407, 1.551, 6.369], [5.553, 8.083, 14.2], [9.176, 4.672, 12.035], [0.943, 5.465, 8.516], [9.067, 4.085, 7.388], [7.723, 9.163, 9.342], [6.207, 5.011, 17.828], [0.387, 9.993, 7.918], [8.994, 10.028, 11.993], [7.273, 8.459, 16.312], [1.448, 0.438, 5.673], [1.084, 1.575, 12.175], [6.311, 2.561, 13.463], [7.754, 7.709, 8.607], [10.253, 3.539, 11.68], [8.077, 10.421, 8.373], [6.564, 5.285, 11.105], [2.196, 6.189, 14.03], [0.643, 8.482, 5.736], [5.111, 9.277, 6.297], [0.287, 9.986, 6.295], [4.492, 8.036, 7.18], [2.027, 2.975, 5.635], [0.948, 0.635, 8.92], [1.867, 4.512, 7.596], [6.912, 6.536, 12.075], [8.508, 9.74, 23.082], [5.146, 9.932, 16.66], [4.627, 9.733, 24.568], [0.565, 6.611, 19.85], [9.807, 0.917, 20.315], [0.247, 3.068, 18.227], [6.045, 6.152, 20.444], [2.436, 6.09, 19.376], [5.897, 7.871, 18.502], [5.027, 4.309, 20.575], [0.673, 0.978, 24.179], [3.596, 0.916, 16.678], [7.393, 0.991, 22.799], [0.209, 2.843, 15.56], [3.515, 2.708, 20.961], [5.925, 0.986, 24.193], [7.326, 6.216, 18.918], [3.265, 6.224, 23.088], [3.442, 9.76, 20.978], [1.818, 9.726, 24.607], [2.816, 1.088, 14.896], [4.627, 6.227, 24.57], [3.592, 6.213, 21.01], [1.82, 6.223, 24.607], [0.309, 9.302, 19.383], [7.072, 6.239, 24.621], [1.822, 2.724, 24.606], [8.688, 6.174, 20.919], [4.677, 4.483, 22.605], [0.675, 7.976, 24.184], [4.673, 0.981, 22.607], [0.674, 4.476, 24.183], [4.972, 0.993, 20.558], [2.013, 10.286, 17.329], [4.63, 2.735, 24.562], [1.422, 4.327, 20.096], [2.227, 9.886, 19.234], [9.707, 7.973, 20.467], [6.077, 2.656, 20.354], [2.294, 2.768, 19.12], [9.154, 0.772, 18.413], [9.392, 2.136, 16.845], [9.92, 0.99, 22.595], [3.818, 4.372, 19.004], [9.925, 7.984, 22.6], [4.678, 7.975, 22.61], [9.878, 9.739, 24.553], [5.924, 4.486, 24.195], [8.51, 6.239, 23.088], [6.492, 5.268, 14.927], [7.395, 7.987, 22.802], [7.073, 2.737, 24.615], [7.07, 9.737, 24.612], [8.827, 9.778, 20.999], [9.935, 4.547, 20.321], [3.708, 6.577, 14.359], [2.146, 0.976, 22.791], [9.879, 6.234, 24.561], [1.271, 1.158, 19.984], [8.508, 2.74, 23.084], [3.263, 9.727, 23.09], [8.577, 7.86, 18.781], [4.856, 8.094, 20.423], [3.2, 8.028, 19.136], [9.922, 4.488, 22.599], [2.151, 7.974, 22.798], [7.395, 4.492, 22.804], [2.147, 4.475, 22.793], [9.1, 2.752, 20.82], [9.881, 2.736, 24.555], [5.926, 7.983, 24.197], [3.263, 2.727, 23.085], [0.295, 7.798, 15.201], [8.666, 4.526, 13.568], [5.272, 2.122, 16.146], [2.333, 5.624, 17.44], [4.644, 4.391, 16.458], [7.626, 7.447, 13.966], [4.67, 7.371, 14.903], [2.87, 2.805, 17.135], [3.732, 0.999, 18.913], [9.391, 9.209, 17.151], [9.651, 8.465, 14.897], [7.918, 9.645, 13.141], [5.363, 4.347, 11.725], [1.87, 2.7, 13.925], [7.992, 3.273, 15.988], [0.328, 5.052, 16.816], [8.988, 5.018, 18.606], [5.931, 9.77, 20.427], [0.474, 7.526, 16.544], [2.7, 9.983, 12.486], [4.79, 7.294, 16.286], [8.909, 5.794, 15.685], [6.558, 0.783, 14.703]]}, "structure_after_r2SCAN": {"cell_angstrom": [10.5, 10.5, 30.0], "elements": "Si O O O O Si O Si O O O O O O O O Si O O O O Si Si O Si Si Si Si O O O O O O O O O Si O O O Si Si O O O Si O Si Si Si Si O O Si O O O O O O O Si Si O O Si Si O Si O O Hf O O O Hf O O Hf O Hf Hf Hf O O O Hf Hf Hf O O O O O O O O O O O Hf O Hf Hf O O O Hf Hf O Hf O Hf O O O O O Hf Hf O O O O O Hf O O O O Hf Hf O Hf O O O O O O O Hf Hf B O O O Th Th B O O Th O O O Th O Th O O O O O O Th", "tags": "11111001100110100000000001110111011111111100100110011011011010110000000121211111112121121212121212212222112111111121222221222111221221112222122211111111111111111111111", "positions_angstrom": [[1.529, 9.5, 11.547], [4.102, 3.785, 14.079], [8.944, 0.644, 15.849], [1.599, 7.92, 11.184], [4.243, 0.21, 10.588], [8.188, 0.898, 7.028], [1.486, 5.811, 5.379], [4.08, 0.422, 12.186], [1.545, 5.641, 9.965], [5.612, 6.841, 7.376], [10.018, 4.666, 8.638], [9.048, 1.167, 11.763], [10.121, 6.12, 11.776], [2.063, 1.444, 7.999], [8.77, 9.221, 10.568], [3.98, 1.221, 6.05], [5.26, 0.381, 6.621], [0.76, 6.857, 7.694], [5.217, 0.581, 8.222], [10.128, 4.132, 6.132], [8.543, 2.496, 7.355], [6.962, 6.324, 8.174], [1.515, 7.2, 6.288], [6.756, 0.891, 6.216], [4.861, 9.972, 9.33], [1.204, 6.387, 11.336], [10.386, 1.991, 11.286], [8.079, 4.607, 15.043], [9.312, 0.175, 6.054], [3.931, 2.1, 12.273], [8.002, 4.402, 11.022], [1.623, 4.993, 14.742], [3.102, 7.544, 6.502], [0.103, 9.637, 12.313], [5.278, 0.105, 13.201], [1.433, 7.511, 13.998], [6.252, 9.367, 9.921], [6.058, 8.344, 16.836], [1.576, 10.266, 10.123], [0.016, 1.735, 9.673], [6.346, 5.62, 9.504], [5.023, 3.258, 12.819], [1.259, 4.335, 6.093], [4.125, 8.691, 8.637], [2.226, 5.662, 12.376], [7.865, 5.227, 7.309], [2.407, 1.551, 6.369], [5.639, 7.981, 14.051], [9.25, 4.729, 11.974], [0.943, 5.465, 8.516], [9.067, 4.085, 7.388], [7.725, 9.162, 9.331], [6.442, 4.678, 17.973], [0.387, 9.993, 7.918], [9.086, 10.036, 11.934], [7.534, 8.451, 16.102], [1.448, 0.438, 5.673], [1.142, 1.596, 12.189], [6.418, 2.629, 13.316], [7.754, 7.709, 8.607], [10.305, 3.558, 11.698], [8.077, 10.421, 8.373], [6.604, 5.261, 11.059], [2.343, 6.168, 13.905], [0.643, 8.482, 5.736], [5.111, 9.277, 6.297], [0.287, 9.986, 6.295], [4.492, 8.036, 7.18], [2.027, 2.975, 5.635], [0.948, 0.635, 8.92], [1.867, 4.512, 7.596], [7.003, 6.533, 11.97], [9.066, 9.442, 22.828], [5.408, 9.807, 16.607], [5.185, 9.435, 24.314], [0.9, 6.27, 19.156], [10.309, 0.585, 20.165], [0.607, 2.957, 18.356], [6.578, 5.974, 20.315], [2.874, 5.841, 19.147], [6.333, 7.637, 18.292], [5.532, 4.108, 20.233], [1.231, 0.68, 23.925], [3.839, 0.743, 16.473], [7.951, 0.693, 22.545], [0.318, 2.935, 15.709], [4.016, 2.45, 20.727], [6.483, 0.688, 23.939], [7.738, 5.956, 18.715], [3.823, 5.926, 22.834], [3.937, 9.497, 20.743], [2.376, 9.428, 24.353], [2.896, 0.995, 14.772], [5.186, 5.93, 24.316], [4.096, 5.947, 20.748], [2.378, 5.925, 24.353], [0.777, 9.086, 19.243], [7.631, 5.942, 24.367], [2.381, 2.427, 24.352], [9.231, 5.858, 20.624], [5.236, 4.185, 22.351], [1.234, 7.678, 23.93], [5.232, 0.683, 22.353], [1.233, 4.178, 23.929], [5.426, 0.766, 20.276], [2.334, 10.043, 17.133], [5.188, 2.437, 24.308], [1.902, 4.161, 20.062], [2.692, 9.646, 19.008], [10.175, 7.665, 20.154], [6.53, 2.41, 20.037], [2.661, 2.562, 19.012], [9.549, 0.647, 18.304], [9.492, 2.266, 16.962], [10.478, 0.692, 22.341], [4.142, 4.13, 18.801], [10.483, 7.687, 22.346], [5.236, 7.678, 22.356], [10.436, 9.442, 24.299], [6.482, 4.188, 23.941], [9.069, 5.941, 22.834], [6.614, 5.271, 14.939], [7.954, 7.69, 22.548], [7.631, 2.439, 24.361], [7.628, 9.439, 24.358], [9.284, 9.428, 20.754], [10.393, 4.142, 20.046], [3.834, 6.444, 14.384], [2.705, 0.678, 22.537], [10.437, 5.936, 24.307], [1.745, 0.894, 19.838], [9.067, 2.442, 22.83], [3.822, 9.429, 22.836], [9.038, 7.59, 18.484], [5.332, 7.861, 20.19], [3.627, 7.775, 18.927], [10.48, 4.19, 22.345], [2.709, 7.677, 22.544], [7.953, 4.195, 22.55], [2.705, 4.178, 22.539], [9.537, 2.414, 20.66], [10.439, 2.438, 24.301], [6.484, 7.685, 23.943], [3.821, 2.43, 22.831], [0.532, 7.814, 14.969], [8.763, 4.726, 13.529], [5.473, 1.998, 15.981], [2.773, 5.419, 17.193], [4.84, 4.23, 16.39], [7.741, 7.432, 13.833], [4.83, 7.261, 14.827], [3.098, 2.598, 16.998], [4.105, 0.776, 18.68], [9.644, 9.226, 16.946], [9.852, 8.428, 14.715], [8.03, 9.654, 13.1], [5.37, 4.382, 11.682], [1.939, 2.67, 13.967], [8.065, 3.16, 15.762], [0.561, 5.211, 16.791], [9.2, 4.504, 18.342], [6.391, 9.549, 20.132], [0.758, 7.513, 16.299], [2.783, 9.959, 12.465], [5.056, 7.197, 16.192], [9.014, 5.718, 15.807], [6.854, 0.88, 14.552]]}, "run_times": ["melt and quench of 2 cells with the learned potential PET-MAD, 64 runs (167 atoms): 2,367 to 5,486 s each on 4 vCPUs (AMD EPYC, Intel Xeon).", "r²SCAN relaxation, 128 runs (167 atoms): 151 to 1,305 s each on 16 vCPUs (AMD EPYC, Intel Xeon).", "HSE06 single point, 4 runs (167 atoms): 779 to 1,494 s each on 16 vCPUs (AMD EPYC, Intel Xeon)."]}